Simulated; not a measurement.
{"formula": "Ba2Mg4AuGe3", "space_group": "P-4m2", "property": "plasma frequency and Fermi velocity", "method": {"name": "r²SCAN", "program": "The DFT code and BoltzTraP2 26.3.1", "known_error": "In our tests on 28 metals, its plasma frequencies missed the measured ones by 13% in the median and were mostly too high, most of all in the magnets Fe and FeSn, at 1.7 and 2.6 times the measured."}, "notes": ["BoltzTraP2 interpolated the bands from 544 irreducible k-points. The sums over the Fermi surface are at 300 K, without spin–orbit coupling. The plasma frequency is Drude's, unscreened. All electrons are taken to have one mean free path λ, which isn't calculated. Correlations that make electrons heavier are left out."], "structure": {"cell": {"a": 4.78, "c": 10.917}, "sites": [["Ba", "2g", 0, 0.5, 0.2564], ["Mg", "1a", 0, 0, 0], ["Mg", "1b", 0.5, 0.5, 0], ["Mg", "2g", 0, 0.5, 0.6188], ["Au", "1c", 0.5, 0.5, 0.5], ["Ge", "1d", 0, 0, 0.5], ["Ge", "2g", 0, 0.5, 0.8651]], "relaxed_in": "r²SCAN", "starting_structure": "a calculated one from the Alexandria database"}, "values": {"plasma_frequency_eV": 3.44, "rms_fermi_velocity_1e5_m_per_s": 6.91, "resistivity_times_mean_free_path_1e-16_ohm_m2": 34.0, "lowest_plasma_frequency_eV": 1.17, "highest_plasma_frequency_eV": 4.13, "resistivity_times_mean_free_path_along_best_axis_1e-16_ohm_m2": 24.0, "resistivity_times_mean_free_path_along_worst_axis_1e-16_ohm_m2": 212}, "ground_state": {"method": "r²SCAN", "program": "dft", "energy_above_hull_meV_per_atom": 38, "magnetic_order": "none"}, "notes_on_the_results": {"notes": ["The plasma frequency is 4.13 eV in the ab plane and 1.17 along c, with a root mean square of 3.44. On their own k-mesh, these sums have 0.24 states per eV and atom at the Fermi level.", "The resistivity times λ is 24.0 × 10⁻¹⁶ Ω m² in the ab plane and 212 along c, with a harmonic mean of 34.0."]}, "run_times": {"this_property": ["r²SCAN single point with band energies (10 atoms, 192 k-points, bands at 40 k-points): 26 s on 4 vCPUs (AMD EPYC).", "r²SCAN single point with band energies, 6 runs (10 atoms, 192 k-points): from 15 s (bands at 216 k-points) to 40 s (bands at 320 k-points) on 16 vCPUs (AMD EPYC), summing to 2.6 min.", "BoltzTraP2, band interpolation and Boltzmann transport, 4 runs (10 atoms, 4 bands): from 4 s (40 irreducible k-points) to 6 s (216 irreducible k-points) on 4 vCPUs (AMD EPYC), summing to 19 s.", "Together these used 45 vCPU-minutes."]}}